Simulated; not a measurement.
{"formula": "BaAg2ZnGa", "space_group": "Imm2", "property": "electric field gradients and quadrupole couplings", "method": {"name": "r²SCAN", "program": "dft", "known_error": "In our tests on 74 crystals, 83 quadrupole couplings of various elements lay typically 10% from the measured ones, and within 25% four times in five, though small ones can be far off."}, "notes": ["The gradients are for atoms at rest. Vzz is the tensor's principal value of largest size. A coupling is the size of eQVzz/h, for the isotope's tabulated quadrupole moment Q (Stone, IAEA, INDC(NDS)-0833, 2021). A site's number counts its element's sites in the structure's order."], "caution": "Some of these results are doubtful; see the notes after them.", "values": {"sites": {"Ba": {"Vzz_1e21_V_per_m2": -1.01, "asymmetry": 0.22, "isotope": "137Ba", "quadrupole_coupling_size_MHz": 5.79, "highest_NQR_line_MHz": 2.92}, "Ag1": {"Vzz_1e21_V_per_m2": 5.43, "asymmetry": 0.5}, "Ag2": {"Vzz_1e21_V_per_m2": 7.48, "asymmetry": 0.02}, "Zn": {"Vzz_1e21_V_per_m2": 2.21, "asymmetry": 0.41, "isotope": "67Zn", "quadrupole_coupling_size_MHz": 6.52, "highest_NQR_line_MHz": 1.9}, "Ga": {"Vzz_1e21_V_per_m2": 3.26, "asymmetry": 0.98, "isotope": "69Ga", "quadrupole_coupling_size_MHz": 13.5, "highest_NQR_line_MHz": 7.74}}}, "structure": {"cell": {"a": 4.641, "b": 4.648, "c": 10.835}, "sites": [["Ba", "2a", 0, 0, 0], ["Ag", "2a", 0, 0, 0.3821], ["Ag", "2b", 0, 0.5, 0.2436], ["Zn", "2a", 0, 0, 0.6301], ["Ga", "2b", 0, 0.5, 0.7483]], "relaxed_in": "r²SCAN", "starting_structure": "a calculated one from the Alexandria database"}, "ground_state": {"method": "r²SCAN", "program": "dft", "energy_above_hull_meV_per_atom": 67, "magnetic_order": "none"}, "notes_on_the_results": {"notes": ["By Löwdin's projections, Ga's p orbital along the axis of Vzz holds 0.83 electrons, and the two across it 0.93 each on average. These counts move charge from anions to cations, so they compare only between sites with like neighbours, and to about 0.03 electron. In our tests an imbalance of under 0.2 electron followed the gradient poorly.", "At Ba, Ag1, Ag2 and Zn, a coarser mesh of k-points may change the gradient by up to a quarter, or by 0.04 × 10²¹ V/m² where it is small.", "Where the asymmetry is near 1, Vzz's sign and axis say little."]}, "run_times": {"this_property": ["r²SCAN single point with electric field gradients (5 atoms, 3,888 k-points): 29 s on 16 vCPUs (AMD EPYC).", "r²SCAN single point with electric field gradients (5 atoms, 1,600 k-points): 43 s on 4 vCPUs (AMD EPYC).", "r²SCAN single point (5 atoms, 864 k-points): 38 s on 4 vCPUs (AMD EPYC).", "Together these used 13 vCPU-minutes."]}}